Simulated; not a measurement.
{"material": "amorphous Hf₅₉Ti₂₉Y₁₂ oxide", "nominal_atomic_percent": {"Hf": 20.07, "O": 65.99, "Ti": 9.86, "Y": 4.08}, "how_its_cells_were_made": "The learned potential PET-MAD-S 1.6 cooled 6 melts of about 100 atoms (starting temperature 4000 to 4500 K) at 91 to 260 K/ps, with its pressure corrected to DFT's, to 45% of their starting temperature, and then to 300 K in a few ps. VASP, in r²SCAN+rVV10 without spin, then relaxed each glass's atoms and volume at 0 K. Springs kept the hot anions from pairing. So fast a quench leaves more disorder than a real glass has, and the composition may really crystallise or unmix.", "cell": "Number 6 of 6. One cell's values scatter about the glass's.", "atoms_in_the_cell": {"Hf": 20, "O": 64, "Ti": 9, "Y": 4}, "structure": {"method": "A learned potential's quench, last relaxed in r²SCAN+rVV10 by our DFT code.", "cubic_cell_side_angstrom": 10.601, "positions_angstrom": {"Hf": [[0.66, 2.17, 6.12], [7.45, 8.8, 10.02], [1.63, 5.01, 8.02], [9.1, 4.13, 8.45], [6.59, 8.68, 2.42], [5.07, 0.24, 5.08], [7.88, 8.97, 5.32], [3.53, 0.99, 1.19], [7.54, 5.46, 1.02], [7.51, 1.48, 0.61], [10.5, 1.73, 9.65], [5.09, 3.78, 1.71], [6.36, 5.01, 6.78], [3.6, 3.46, 4.87], [0.09, 9.51, 0.39], [2.2, 10.01, 4.06], [4.28, 5.71, 9.62], [7.59, 2.93, 3.7], [2.14, 3.83, 0.37], [10.51, 6.22, 0.08]], "O": [[1.54, 1.22, 7.91], [5.41, 1.85, 0.96], [8.15, 0.04, 6.66], [8.02, 1.21, 2.64], [6.16, 5.45, 2.62], [0.85, 4.81, 1.56], [9.26, 7.42, 5.79], [3.21, 2.91, 1.89], [7.74, 7.68, 3.71], [7.43, 3.35, 7.51], [3.4, 9.55, 1.08], [3.8, 0.43, 3.23], [9.25, 6.2, 1.76], [4.81, 7.81, 2.88], [10.4, 4.43, 6.68], [5.7, 6.54, 5.55], [5.61, 9.04, 8.95], [4.76, 3.89, 6.45], [7.77, 4.63, 5.02], [0.75, 7.71, 1.2], [2.2, 3.49, 6.72], [10.57, 6.2, 8.5], [9.5, 3.4, 2.97], [9.43, 9.77, 4.29], [9.11, 9.17, 1.84], [9.76, 2.16, 7.67], [3.07, 6.27, 7.71], [5.52, 0.97, 7.26], [3.7, 9.36, 5.29], [10.51, 5.66, 4.26], [4.01, 7.54, 10.28], [3.63, 1.6, 5.59], [0.32, 8.64, 7.27], [6.9, 7.41, 0.73], [7.26, 3.43, 1.67], [1.65, 1.8, 0.22], [3.27, 3.86, 9.19], [1.74, 8.16, 3.57], [0.47, 3.76, 9.41], [3.68, 5.2, 1.05], [5.87, 4.76, 10.54], [1.77, 9.21, 9.81], [0.81, 10.48, 2.36], [5.65, 6.17, 8.2], [1.48, 3.14, 4.32], [6.77, 10.03, 0.94], [8.66, 2.67, 9.96], [7.93, 8.49, 7.98], [6.06, 9.26, 6.27], [6.78, 1.77, 5.16], [1.08, 0.39, 5.38], [7.49, 0.28, 9.38], [9.32, 2.22, 5.16], [5.33, 3.23, 3.68], [6.56, 9.97, 3.94], [1.88, 5.78, 10.04], [10.41, 10.4, 9.15], [9.48, 8.06, 9.97], [9.61, 0.74, 0.71], [3.57, 5.39, 3.94], [3.17, 9.45, 7.9], [3.92, 0.64, 9.78], [8.73, 5.32, 10.03], [8.31, 5.79, 7.35]], "Ti": [[0.39, 4.2, 3.25], [5.12, 6.27, 3.84], [9.53, 7.61, 7.8], [6.59, 10.3, 7.85], [9.25, 5.5, 5.66], [3.73, 9.37, 9.79], [8.13, 1.84, 6.47], [9.58, 0.14, 2.75], [1.35, 9.91, 8.07]], "Y": [[4.43, 7.88, 6.97], [3.67, 2.04, 7.88], [10.13, 7.65, 3.25], [2.91, 7.37, 1.67]]}}, "density": {"method": "The volume that VASP's r²SCAN+rVV10 gave after the learned potential's quench.", "known_error": "It was 4% from the measured density (root mean square) in 45 oxide glasses and dense films.", "g_per_cm3": 7.5}, "thermal_conductivity": {"method": "Calculated by the harmonic theory of Allen and Feldman, in r²SCAN+rVV10 without spin, by our plane-wave PAW DFT code. That relaxed the cell's atoms again at its volume, to 0.003 eV/Å, and found its force constants by perturbation theory, at 500 eV and Γ. They were interpolated to 4×4×4 wavevectors, with the long-ranged forces of the Born charges. A mode's diffusivity sums its couplings to the others by the heat flux, and we gave that sum's delta function a Gaussian's standard deviation of 1.2 meV, which is four spacings of the lower half of the modes. The modes have Bose–Einstein statistics, and the structure is frozen at every temperature. Anharmonicity, the long free paths of sound waves, any electrons' heat and a film's interfaces are left out.", "known_error": "It usually reads low, and it failed its check on films. For about 55 bulk oxide glasses at room temperature, it gave a median 0.8 of the measured value, and 0.65 to 1.1 for eight in ten. About a quarter of those were measured as diffusivities, which we multiplied by our own heat capacities. For 19 oxide and nitride films the median was 0.8 too, but that range was 0.5 to 1.6, and it predicted the changes between one laboratory's films no better than assuming none. In–Zn and In–Ga–Zn oxides read 0.45 to 0.75, and no oxide of Hf or Zr could be checked. Other temperatures are nearly unchecked, and the cold values can be much lower still, as Si₃N₄'s was at 100 K.", "at_300_k_w_per_m_k": 0.834, "along_x_y_and_z_at_300_k_w_per_m_k": [0.819, 0.846, 0.837], "by_temperature_w_per_m_k": {"100 K": 0.386, "150 K": 0.546, "200 K": 0.672, "250 K": 0.766, "300 K": 0.834, "400 K": 0.921, "500 K": 0.97, "600 K": 0.999}}, "dielectric_response": {"method": "Perturbation theory in r²SCAN+rVV10 by our DFT code, on a shifted 2×2×2 mesh, with the ions' part from the harmonic modes at Γ. One soft mode can dominate that part in a cell.", "known_error": "These weren't themselves checked against measurements. In 356 oxide cells both constants were a median 2% above those of a method in VASP, whose static constant erred by about 25% against measured oxides. That one was 1.6 to 1.8 times too high for five of nine films with much La or Zr, and only 0.4 to 0.6 of the four highest measured constants, those of Nb₂O₅, SrTa₂O₆, LaLuO₃ and a bismuth borate.", "electronic_dielectric_constant": 4.5, "static_dielectric_constant": 19.9, "mean_born_charges_e": {"Hf": 5.03, "O": -2.47, "Ti": 4.54, "Y": 4.12}}, "notes_on_the_results": {"remarks": ["1 of the 6 melts showed Bragg peaks at first, and ended amorphous only when cooled again, faster."]}, "run_times": ["r²SCAN+rVV10 relaxation, perturbation theory with a field and Allen–Feldman sums in our DFT code (97 atoms): 770 s on 16 vCPUs (AMD EPYC)."]}